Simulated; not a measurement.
{"property": "formation energy and charge levels of a defect in a 2D semiconductor or insulator", "host": "monolayer WS₂ (2H)", "formula": "WS2", "defect": "Ti on a site of W", "symbol": "Ti_W", "series": ["Atoms on a site of W, in monolayer WS₂, with what is put in changing", "Monolayers with Ti on the site of a cation, with the host changing", "Ti_W in monolayer WS₂, with the biaxial strain changing"], "method": "Plane-wave PAW DFT in our DFT code, on a free-standing monolayer that repeats only in its plane, with no symmetry and no vibrations. r²SCAN+rVV10 made 60 rough relaxations in a cell of 48 sites at one k-point, from different sites, remade bonds, random moves and net spins, and from the lowest neutral shapes among 120 relaxations in the learned potential PET-MAD and in another. r²SCAN+rVV10 relaxed the lowest few at each charge in the main cell of 108 sites at Γ, and HSE06, which has no dispersion here, relaxed the lowest few of those, and each charge's shape at the next. r²SCAN+rVV10 also tried HSE06's lowest. rev-vdW-DF2 relaxed only r²SCAN+rVV10's lowest, or failing that HSE06's. Each of these three functionals has its own lattice, which is held. Forces were brought under 0.025 eV/Å. The charges from −2 to +2 were tried. The screened hybrid is a single point on HSE06's structure. It is r²SCAN with a share of exact exchange that follows the sheet's calculated screening, from 7% at short range to 100% at long range. Spin–orbit coupling is only in the values that name it, which are single points with any moment along the normal. Each listed charge's lowest state in the main cell was tested by our DFT code's search for lower electronic states. A charged cell is corrected to a lone defect by our own form of the dielectric-slab correction (after Komsa and others, Phys. Rev. X 4, 031044), with r²SCAN+rVV10's static polarisabilities and the far atoms' potentials.", "lab_check_and_known_error": "This kind missed its lab check for levels, sites and ionisation energies, and passed it for the type of doping. The levels were measured by tunnelling in Mo and W dichalcogenides on substrates, while these sheets are free, and are themselves uncertain by 0.1 to 0.35 eV. With spin–orbit shifts added, HSE06's one-electron levels missed 21 measured depths by 0.30 eV on average (14% of the gap, against a mark of 10%), mostly by being shallower, and ordered 87% of clearly different pairs rightly. Its charge transition levels missed 12 by 0.29 eV (15%), the screened hybrid's by 0.27 (14%), and both ordered only 55% rightly. HSE06 had the measured type of doping in 24 of 26 cases, and the site, shape or spin in 10 of 14, some of them measured on thicker crystals, and two hosts' ionisation energies missed by 3% on average. Before doubtful measurements were set aside those were 25 of 29, 10 of 15 and, for three hosts, 6%. No formation energy was checked against a measurement. In r²SCAN+rVV10, and mostly in Mo and W dichalcogenides, a cell about twice as large moved formation energies and levels by 0.02 eV on average (under 1% of the mean energy or gap), though a shallow carrier's can move by 0.2. In that functional VASP repeated 49 formation energies to 0.02 eV on average (0.7% of their mean size), and 99 levels to under 0.01 eV (0.3% of the gap). In 59 cases from across this kind, a search with three times the starts found an HSE06 state that was over 0.1 eV lower (4% of a typical gap) at 10 of 195 charges, by up to 0.85 eV, though at none in a Mo or W dichalcogenide.", "definitions": "A defect counts as named while its guests stay near their sites and no other atom leaves its own by most of a bond. Other defects of the same atoms, such as swaps, weren't searched in full. Charge transition levels are thermodynamic, between the lowest shapes and spins found at each charge, and include the weakly screened energy of charging a sheet in vacuum. Of the band gaps, only the screened hybrid's and G₀W₀'s have that energy too, so a level just beyond another method's edge (a negative depth) can be inside a free sheet's gap. The screened hybrid's depths can be a few tenths of an eV too large, as its gap is mostly wider than G₀W₀'s and lacks spin–orbit coupling. A substrate or a dielectric would narrow the gap, and make donors and acceptors shallower. A carrier spreads over the cell if its mean weight on the outer half of the atoms is over 60% of that on all. A charge that is only such a carrier isn't counted, and a method that doesn't hold a charge has no value for its levels. A defect that is positive at mid-gap acts as a donor, and one that is negative as an acceptor, while a neutral one may still be a deep trap. There two charges are given where a level lies within 0.1 eV, and a neutral defect's spread carrier counts as given up. The screening length is 2π times the in-plane polarisability. One-electron levels are Kohn–Sham eigenvalues above that method's valence band, aligned by the far atoms with no charge correction. They're among the ten bands on either side of the last filled one, less those that spread over the cell. Without spin or spin–orbit coupling each holds two electrons. HSE06's solid reservoirs have r²SCAN+rVV10's cells, which are scaled to its own minimum unless they hold layers, chains or molecules. In a limit that is rich in one of the host's elements, the monolayer sets the other's, and no further compound is considered. A method in which the monolayer is unstable against its elements has no such limits. Heights count from the bent sheet, and nearest atoms are in Å from the defect's middle, with z along the normal. Moments are Hirshfeld's. A small v is a vacancy.", "notes": ["Ti_W(+1) has another spin within 0.05 eV in HSE06, so its spin is undecided.", "Ti_W(0) has another spin within 0.05 eV in HSE06, so its spin is undecided.", "Ti_W(0) has opposed moments in HSE06, which favours them, so it may be a broken-symmetry stand-in for the true spin state. Its largest moment is 0.2 μB there, and 0.0 in r²SCAN+rVV10, where a search found a state only 7 meV lower, probably with moments.", "In HSE06 the level to the charge +2 lies well inside the valence band, and isn't listed."], "host_values": {"lattice_constants_Å": {"HSE06": [3.159], "r²SCAN+rVV10": [3.17], "rev-vdW-DF2": [3.173]}, "bonds_in_HSE06_Å": {"W–S": [2.4]}, "band_gap_eV": {"HSE06": 2.36, "screened hybrid": 2.93, "r²SCAN+rVV10": 1.97, "rev-vdW-DF2": 1.86, "r²SCAN+rVV10 with spin–orbit coupling": 1.71, "G₀W₀ from r²SCAN, on HSE06's structure": 2.7}, "valence_band_from_the_vacuum_eV": {"HSE06": -6.11, "screened hybrid": -6.43, "r²SCAN+rVV10": -5.95, "rev-vdW-DF2": -5.93, "r²SCAN+rVV10 with spin–orbit coupling": -5.72}, "static_screening_length_in_r²SCAN+rVV10_Å": 37.7, "formation_energy_eV_per_formula_unit": {"HSE06": -2.74, "r²SCAN+rVV10": -2.55, "rev-vdW-DF2": -2.49}}, "formation_energy_when_neutral_eV": {"from hcp Ti and bcc W": {"HSE06": -0.25, "r²SCAN+rVV10": -0.48, "rev-vdW-DF2": -0.3}, "on the two limits": "They are lower bounds, since a guest's own compounds with the host's elements may form first, which can raise them by several eV.", "W-rich, with Ti from hcp Ti": {"HSE06": -0.25, "r²SCAN+rVV10": -0.48, "rev-vdW-DF2": -0.3}, "S-rich, with Ti from hcp Ti": {"HSE06": -3.0, "r²SCAN+rVV10": -3.03, "rev-vdW-DF2": -2.79}}, "charge_with_the_Fermi_level_at_mid_gap": {"HSE06": "-1", "screened hybrid": "-1", "r²SCAN+rVV10": "-1", "rev-vdW-DF2": "-1"}, "charges_stable_within_the_gap": {"HSE06": [0, -1, -2], "screened hybrid": [1, 0, -1, -2]}, "charge_transition_levels": [{"transition": "(+1/0)", "caution": "Some of these results are doubtful; see the notes after them.", "from_the_vacuum_eV": {"HSE06": -6.2, "screened hybrid": -6.21, "r²SCAN+rVV10": -6.13, "rev-vdW-DF2": -6.18, "r²SCAN+rVV10 with spin–orbit coupling": -5.93}, "above_the_valence_band_eV": {"HSE06": -0.09, "screened hybrid": 0.22, "r²SCAN+rVV10": -0.18, "rev-vdW-DF2": -0.25, "r²SCAN+rVV10 with spin–orbit coupling": -0.2}, "below_the_conduction_band_eV": {"HSE06": 2.45, "screened hybrid": 2.7, "r²SCAN+rVV10": 2.15, "rev-vdW-DF2": 2.11, "r²SCAN+rVV10 with spin–orbit coupling": 1.91}, "notes_on_the_results": {"caution": ["The defect overlaps its images, so this value depends on the cell's size. In r²SCAN+rVV10 it moves by -0.17 eV from Γ to the zone's boundary."]}}, {"transition": "(0/-1)", "from_the_vacuum_eV": {"HSE06": -5.25, "screened hybrid": -5.27, "r²SCAN+rVV10": -5.25, "rev-vdW-DF2": -5.29, "r²SCAN+rVV10 with spin–orbit coupling": -5.23}, "above_the_valence_band_eV": {"HSE06": 0.87, "screened hybrid": 1.17, "r²SCAN+rVV10": 0.71, "rev-vdW-DF2": 0.64, "r²SCAN+rVV10 with spin–orbit coupling": 0.5}, "below_the_conduction_band_eV": {"HSE06": 1.5, "screened hybrid": 1.76, "r²SCAN+rVV10": 1.27, "rev-vdW-DF2": 1.22, "r²SCAN+rVV10 with spin–orbit coupling": 1.22}}, {"transition": "(-1/-2)", "from_the_vacuum_eV": {"HSE06": -4.19, "screened hybrid": -4.19, "r²SCAN+rVV10": -4.15, "rev-vdW-DF2": -4.22, "r²SCAN+rVV10 with spin–orbit coupling": -4.14}, "above_the_valence_band_eV": {"HSE06": 1.92, "screened hybrid": 2.24, "r²SCAN+rVV10": 1.8, "rev-vdW-DF2": 1.71, "r²SCAN+rVV10 with spin–orbit coupling": 1.58}, "below_the_conduction_band_eV": {"HSE06": 0.44, "screened hybrid": 0.69, "r²SCAN+rVV10": 0.17, "rev-vdW-DF2": 0.16, "r²SCAN+rVV10 with spin–orbit coupling": 0.13}}], "agreement_of_the_methods": "HSE06, r²SCAN+rVV10 and rev-vdW-DF2 agree on the sign of the formation energy from the elements, and span 0.23 eV, or 48% of the largest. HSE06, screened hybrid, r²SCAN+rVV10 and rev-vdW-DF2 agree on its charge at mid-gap. From the vacuum, the 4 functionals' (+1/0) levels span 0.08 eV, or 3% of HSE06's gap. From the vacuum, the 4 functionals' (0/-1) levels span 0.04 eV, or 2% of HSE06's gap. From the vacuum, the 4 functionals' (-1/-2) levels span 0.07 eV, or 3% of HSE06's gap.", "states": [{"charge": 1, "method": "HSE06", "net_spin_μB": 1, "structure": "One Ti lies on a site of W, with 6 S at 2.41 Å and 6 W at 3.21 Å.", "largest_moments_μB": ["W 0.24", "W 0.24", "W -0.22", "W 0.22", "W 0.22", "W -0.22", "Ti 0.16"], "Bader_charges_e": ["Ti +1.73"], "one_electron_levels_in_the_gap_eV": {"HSE06": ["0.56: up, empty, 50% on W, 35% on S, 15% on Ti", "0.46: down, empty, 58% on W, 31% on S, 11% on Ti", "0.69: down, empty, 47% on W, 37% on S, 16% on Ti"], "r²SCAN+rVV10 with spin–orbit coupling": ["0.03: filled", "0.09: empty", "0.15: empty", "0.29: empty"]}, "charge_correction_eV": 0.75, "nearest_atoms": ["Ti 0.00 0.00 0.00", "S 1.61 -0.93 1.53", "S 1.61 -0.93 -1.53", "S 0.00 1.87 1.53", "S 0.00 1.87 -1.53", "S -1.62 -0.93 1.53", "S -1.62 -0.93 -1.53", "W -3.21 -0.02 0.00", "W -1.59 2.79 0.00", "W -1.64 -2.76 0.00", "W 1.57 2.80 0.00", "W 1.63 -2.77 0.00", "W 3.21 -0.02 0.00"], "next_states_found": [{"higher_by_eV": {"HSE06": 0.0}, "net_spin_μB": 3, "structure": "One Ti lies on a site of W, with 6 S at 2.41 Å and 6 W at 3.21 Å."}]}, {"charge": 0, "method": "HSE06", "net_spin_μB": 0, "structure": "One Ti lies on a site of W, with 6 S at 2.40 (×4) and 2.43 (×2) Å and 6 W at 3.15 (×2), 3.21 (×2) and 3.24 (×2) Å.", "largest_moments_μB": ["W 0.25", "W -0.25", "W -0.20", "W 0.20"], "Bader_charges_e": ["Ti +1.71"], "one_electron_levels_in_the_gap_eV": {"HSE06": ["0.11: up, filled, 61% on W, 31% on S, 8% on Ti", "0.74: up, empty, 49% on W, 36% on S, 14% on Ti", "0.11: down, filled, 61% on W, 31% on S, 8% on Ti", "0.74: down, empty, 49% on W, 36% on S, 14% on Ti"], "r²SCAN+rVV10 with spin–orbit coupling": ["0.13 (×2): empty"]}, "nearest_atoms": ["Ti 0.00 0.00 0.00", "S -0.03 1.84 1.54", "S -0.03 1.85 -1.54", "S 1.58 -0.95 1.54", "S 1.58 -0.95 -1.54", "S -1.64 -0.95 1.52", "S -1.64 -0.95 -1.52", "W 3.15 -0.01 0.00", "W 1.57 2.74 0.00", "W -1.61 2.77 0.00", "W 1.60 -2.78 0.00", "W -3.24 -0.04 0.00", "W -1.66 -2.78 0.00"], "next_states_found": [{"higher_by_eV": {"HSE06": 0.01}, "net_spin_μB": 2, "structure": "One Ti lies on a site of W, with 6 S at 2.40 (×4) and 2.43 (×2) Å and 6 W at 3.14 (×2), 3.20 (×2) and 3.25 (×2) Å."}]}, {"charge": -1, "method": "HSE06", "net_spin_μB": 1, "structure": "One Ti lies on a site of W, with 6 S at 2.41 Å and 6 W at 3.18 (×4) and 3.20 (×2) Å.", "largest_moments_μB": ["Ti 0.18", "W 0.12", "W 0.12", "W 0.09", "W 0.08", "W 0.07", "W 0.06"], "Bader_charges_e": ["Ti +1.69"], "one_electron_levels_in_the_gap_eV": {"HSE06": ["0.20 (×2): up, filled, 62% on W, 31% on S, 6% on Ti", "0.27: up, filled, 45% on W, 39% on S, 16% on Ti", "0.32 (×2): down, filled, 59% on W, 31% on S, 10% on Ti", "0.93: down, empty, 47% on W, 39% on S, 13% on Ti"], "r²SCAN+rVV10 with spin–orbit coupling": ["0.12: filled", "0.17: filled", "0.24: filled", "0.41: empty"]}, "charge_correction_eV": 0.8, "nearest_atoms": ["Ti 0.00 0.00 0.00", "S 1.60 -0.92 1.54", "S 1.60 -0.92 -1.54", "S -0.01 1.86 -1.54", "S -1.62 -0.92 -1.54", "S -0.01 1.86 1.54", "S -1.62 -0.92 1.54", "W 3.18 0.00 0.00", "W 1.59 -2.75 0.00", "W 1.58 2.77 0.00", "W -1.61 -2.75 0.00", "W -1.59 2.77 0.00", "W -3.20 -0.01 0.00"]}, {"charge": -2, "method": "HSE06", "net_spin_μB": 0, "structure": "One Ti lies on a site of W, with 6 S at 2.40 Å and 6 W at 3.17 Å.", "Bader_charges_e": ["Ti +1.69"], "one_electron_levels_in_the_gap_eV": {"HSE06": ["0.40 (×2): filled, 58% on W, 33% on S, 9% on Ti", "0.59: filled, 46% on W, 39% on S, 15% on Ti"], "r²SCAN+rVV10 with spin–orbit coupling": ["0.08 (×2): filled", "0.35 (×2): filled", "0.43 (×2): filled"]}, "charge_correction_eV": 3.2, "nearest_atoms": ["Ti 0.00 0.00 0.00", "S 0.00 1.83 1.55", "S 0.00 1.83 -1.55", "S 1.59 -0.92 1.55", "S 1.59 -0.92 -1.55", "S -1.58 -0.92 1.55", "S -1.59 -0.92 -1.55", "W -1.58 2.75 0.00", "W 1.59 -2.75 0.00", "W 3.17 0.00 0.00", "W 1.59 2.75 0.00", "W -3.17 0.00 0.00", "W -1.59 -2.75 0.00"]}], "run_times": ["r²SCAN+rVV10 single point in our DFT code (48 atoms): 13 s on 4 vCPUs (AMD EPYC).", "r²SCAN+rVV10 rough relaxations of the search, up to eight in turn, in our DFT code, 16 runs (48 atoms): 40 to 1,450 s each on 4 vCPUs (AMD EPYC, Intel Xeon).", "relaxations with a learned potential, and not DFT (48 atoms): 6 s on one shared H100.", "relaxations with the learned potential PET-MAD, and not DFT (48 atoms): 120 s on 16 vCPUs (AMD EPYC).", "r²SCAN+rVV10 single point in our DFT code, 7 runs (108 atoms): 19 to 114 s each on 16 vCPUs (AMD EPYC).", "r²SCAN+rVV10 relaxation in our DFT code, 8 runs (108 atoms): 35 to 126 s each on 16 vCPUs (AMD EPYC, AMD EPYC 9755).", "HSE06 single point in our DFT code (108 atoms): 15 s on one H200.", "HSE06 relaxation in our DFT code, 6 runs (108 atoms): 131 to 249 s each on 16 vCPUs (AMD EPYC).", "HSE06 relaxation in our DFT code, 3 runs (108 atoms): 12 to 23 s each on one H200.", "HSE06 search for a lower electronic state in our DFT code (108 atoms): 2,190 s on 16 vCPUs (AMD EPYC).", "r²SCAN+rVV10 search for a lower electronic state in our DFT code, 5 runs (108 atoms): 125 to 1,036 s each on 16 vCPUs (AMD EPYC, Intel Xeon).", "screened hybrid single point in our DFT code (108 atoms): 20 s on one H200.", "screened hybrid single point with a search for a lower electronic state in our DFT code (108 atoms): 3,930 s on 16 vCPUs (Intel Xeon).", "rev-vdW-DF2 single point in our DFT code (108 atoms): 19 s on 16 vCPUs (AMD EPYC).", "rev-vdW-DF2 relaxation with a search for a lower electronic state in our DFT code, 5 runs (108 atoms): 34 to 194 s each on 16 vCPUs (AMD EPYC).", "r²SCAN+rVV10 spin–orbit single point in our DFT code (108 atoms): 9 s on one H200.", "r²SCAN+rVV10 spin–orbit single point with a search for a lower electronic state in our DFT code (108 atoms): 844 s on 32 vCPUs (Intel Xeon).", "HSE06 search for a lower electronic state in our DFT code (108 atoms): 32 s on one H100.", "screened hybrid single point with a search for a lower electronic state in our DFT code, 4 runs (108 atoms): 37 to 92 s each on one H200.", "r²SCAN+rVV10 spin–orbit single point with a search for a lower electronic state in our DFT code (108 atoms): 52 s on one H100.", "HSE06 search for a lower electronic state in our DFT code, 3 runs (108 atoms): 32 to 46 s each on one H200.", "r²SCAN+rVV10 spin–orbit single point with a search for a lower electronic state in our DFT code, 3 runs (108 atoms): 15 to 24 s each on one H200."]}